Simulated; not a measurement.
{"material": "amorphous Sb₃₉Ge₂₁Se₄₀", "nominal_atomic_percent": {"Ge": 21.0, "Sb": 39.0, "Se": 40.0}, "how_its_cells_were_made": "A learned potential (a NEP) cooled 6 melts of about 100 atoms (starting temperature 1200 K) at 0.7 K/ps, under 0.3 GPa, and another, PET-MAD, annealed them. VASP, in r²SCAN+rVV10 without spin, then relaxed each glass's atoms and volume at 0 K. The melts were cooled under a load, which was chosen to bring six trial glasses near their measured densities. So fast a quench leaves more disorder than a real glass has, and the composition may really crystallise or unmix.", "cell": "Number 1 of 6. One cell's values scatter about the glass's.", "atoms_in_the_cell": {"Ge": 21, "Sb": 38, "Se": 39}, "structure": {"method": "A learned potential's quench, last relaxed in r²SCAN+rVV10 by our DFT code.", "cubic_cell_side_angstrom": 14.207, "positions_angstrom": {"Ge": [[0.27, 7.01, 14.13], [7.54, 2.63, 2.55], [8.01, 14.18, 8.82], [3.72, 8.29, 8.75], [5.56, 0.55, 12.46], [11.7, 8.5, 9.55], [11.36, 1.5, 10.84], [4.95, 8.11, 5.55], [2.73, 6.37, 7.4], [9.57, 12.79, 12.51], [3.25, 8.5, 1.15], [13.35, 2.29, 5.4], [10.7, 11.17, 14.06], [10.58, 3.81, 0.08], [7.64, 5.41, 13.44], [11.32, 7.89, 13.96], [10.84, 3.96, 6.88], [0.84, 7.29, 9.98], [3.31, 12.47, 13.9], [10.37, 7.46, 7.78], [12.72, 2.58, 7.8]], "Sb": [[4.23, 6.72, 12.25], [2.81, 2.97, 13.28], [6.52, 0.19, 1.98], [8.17, 11.23, 3.08], [0.75, 11.57, 13.52], [0.66, 1.1, 12.99], [13.96, 1.43, 1.58], [5.45, 14.19, 4.61], [5.74, 6.3, 2.15], [8.82, 2.46, 10.78], [1.77, 3.35, 2.5], [8.51, 6.28, 9.32], [2.18, 2.19, 6.84], [7.07, 12.01, 5.65], [3.88, 14.14, 7.68], [13.28, 3.21, 11.65], [12.24, 5.52, 2.89], [4.86, 12.28, 11.58], [1.31, 13.5, 2.83], [10.29, 12.97, 3.83], [0.3, 4.61, 4.57], [3.73, 11.21, 3.54], [11.16, 11.47, 6.25], [7.85, 10.48, 10.07], [8.21, 0.84, 13.12], [4.21, 2.28, 10.83], [13.97, 11.2, 2.0], [0.37, 10.14, 7.11], [8.27, 6.16, 3.63], [4.14, 4.1, 7.77], [5.01, 4.28, 5.01], [9.04, 9.5, 6.68], [7.08, 2.25, 5.41], [9.58, 8.83, 3.92], [9.81, 5.04, 11.69], [9.68, 1.55, 1.37], [4.08, 0.75, 0.49], [13.63, 13.76, 5.0]], "Se": [[12.92, 4.28, 0.71], [1.98, 9.4, 9.95], [12.99, 7.86, 1.91], [4.8, 11.31, 1.16], [5.44, 8.12, 10.37], [2.3, 5.57, 10.71], [8.92, 13.65, 6.49], [9.82, 12.23, 10.2], [11.42, 6.15, 6.1], [6.31, 12.43, 8.9], [5.64, 9.24, 3.62], [9.46, 9.34, 0.62], [4.73, 9.8, 7.2], [9.76, 8.51, 11.01], [12.91, 9.8, 5.18], [1.86, 9.53, 2.99], [2.85, 7.13, 5.13], [0.38, 6.76, 7.7], [2.22, 6.21, 1.17], [0.85, 12.84, 6.97], [10.96, 2.62, 4.86], [6.56, 6.42, 6.06], [2.82, 0.09, 10.13], [5.85, 4.74, 11.69], [11.68, 12.72, 1.45], [8.68, 3.98, 7.85], [12.41, 10.04, 12.92], [12.98, 7.13, 11.07], [11.69, 14.1, 12.52], [11.78, 0.59, 8.66], [6.56, 7.49, 14.12], [7.08, 11.12, 12.53], [0.18, 3.36, 9.31], [9.51, 5.78, 1.12], [6.3, 3.93, 0.84], [3.11, 1.98, 4.36], [5.98, 1.55, 7.99], [1.78, 9.14, 13.41], [12.8, 10.59, 9.06]]}}, "density": {"method": "The volume that VASP's r²SCAN+rVV10 gave after the learned potential's quench.", "known_error": "It was about 4% under the measured density in 32 chalcogenide glasses and films.", "g_per_cm3": 5.35}, "thermal_conductivity": {"method": "Calculated by the harmonic theory of Allen and Feldman, in r²SCAN+rVV10 without spin, by our plane-wave PAW DFT code. That relaxed the cell's atoms again at its volume, to 0.003 eV/Å, and found its force constants by perturbation theory, at 300 eV and Γ. They were interpolated to 4×4×4 wavevectors. The long-ranged forces of the Born charges are left out in this cell, where the filled and empty levels at that k-point, which may be a defect's, lie within 0.5 eV, and the levels there are smeared by 0.05 eV. A mode's diffusivity sums its couplings to the others by the heat flux, and we gave that sum's delta function a Gaussian's standard deviation of 0.38 meV, which is four spacings of the lower half of the modes. The modes have Bose–Einstein statistics, and the structure is frozen at every temperature. Anharmonicity, the long free paths of sound waves, any electrons' heat and a film's interfaces are left out.", "known_error": "It usually reads low, and it failed its check on changes. For about 35 chalcogenide glasses and films at room temperature, it gave a median of about 0.75 of the measured value, and 0.6 to 1.15 for eight in ten. Most bulk selenides read about 0.7, as did Ge₂Sb₂Te₅, the best-measured film, while one laboratory's films and two Te-rich glasses mostly read high. It followed the changes among bulk Ge–Ga–Se glasses, but among like tellurides it did worse than assuming none. Other temperatures are unchecked, and many such glasses soften or crystallise below 600 K.", "at_300_k_w_per_m_k": 0.166, "along_x_y_and_z_at_300_k_w_per_m_k": [0.158, 0.169, 0.169], "by_temperature_w_per_m_k": {"100 K": 0.152, "150 K": 0.16, "200 K": 0.163, "250 K": 0.165, "300 K": 0.166, "400 K": 0.166, "500 K": 0.167, "600 K": 0.167}}, "run_times": ["r²SCAN+rVV10 relaxation, perturbation theory and Allen–Feldman sums in our DFT code (98 atoms): 877 s on 16 vCPUs (AMD EPYC)."]}